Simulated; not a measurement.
{"formula": "LiPaCSe", "space_group": "R-3m", "property": "orbital make-up of the electronic states", "method": {"name": "r²SCAN, with Löwdin's projections of the states", "program": "our DFT code", "known_error": "In our tests on 61 crystals, our DFT code and VASP agreed within 0.05 eV on a centre and 1 point on a share nine times in ten, but another choice of orbitals often changes a share by 10 to 60% of itself, and typically moves a centre by 0.1 eV, or by 0.3 for an early metal's d and 0.7 for a metal's p."}, "notes": ["Our DFT code projects the states on free atoms' orbitals, made orthogonal by Löwdin's method, and our own script averages over energy, so counts and shares are approximate.", "A shell's centre is the mean energy of the middle 80% of its filled states, over all its element's atoms, and its marks are the means around their 10% and 90% points. Its count includes its share of the bonds, so a formally empty shell has one too.", "Energies are from the valence-band top, and states are counted down to −12 eV, or −17 for Pa 6d, C 2p and Se 4p. A shell may have gaps between its marks, so its centre is a mean and needn't be a level. Weight in a distant band can pull a mark far out, and the centre too.", "In reality the 5f states of Pa are much changed by spin–orbit coupling and by correlation, which are left out, so their figures are only a rough guide.", "The shares of the highest filled and the lowest empty state are means over any states that are degenerate with them. Those within 0.3 eV can differ, since a flatter band nearby can outweigh that state.", "The rest of the states lies in shells that aren't named, such as most elements' outer s, or in no orbital, as between the atoms. Most metals' empty p shells aren't projected on, so their neighbours' counts and shares take in part of that weight.", "The d shell of Pa is wide enough to take in part of the neighbours' states, so its weight in the filled states can be too high.", "These states are calculated without spin–orbit coupling, which would split Se 4p.", "The remaining notes are on the crystal's structure and ground state.", "Few compounds of Pa have been made, so a missing competing phase is likelier than usual."], "values": {"filled_shells": {"Pa 6d": {"electrons_per_atom": 2.7, "centre_eV": null, "lower_mark_eV": null, "upper_mark_eV": -1.5}, "Pa 5f": {"electrons_per_atom": 1.5, "centre_eV": -1.55, "lower_mark_eV": -4.4, "upper_mark_eV": -0.5}, "C 2p": {"electrons_per_atom": 2.9, "centre_eV": -1.88, "lower_mark_eV": -3.5, "upper_mark_eV": -0.7}, "Se 4p": {"electrons_per_atom": 4.9, "centre_eV": -3.3, "lower_mark_eV": -4.5, "upper_mark_eV": -1.8}}, "shares_within_0.3_eV_of_the_valence_band_top_percent": {"Pa 5f": 53, "C 2p": 40, "Pa 6d": 3, "the rest": 4}, "shares_within_0.3_eV_of_the_conduction_band_bottom_percent": {"Pa 5f": 76, "Pa 6d": 13, "Se 4p": 3, "C 2p": 1, "the rest": 7}, "shares_of_the_highest_filled_state_percent": {"Pa 5f": 55, "C 2p": 38, "Pa 6d": 3, "the rest": 4}, "shares_of_the_lowest_empty_state_percent": {"Pa 5f": 71, "Pa 6d": 12, "Se 4p": 2, "C 2p": 1, "the rest": 13}}, "structure": {"cell": {"a": 3.994, "c": 31.374}, "sites": [["Li", "6c", 0, 0, 0.195], ["Pa", "6c", 0, 0, 0.3785], ["C", "6c", 0, 0, 0.3048], ["Se", "6c", 0, 0, 0.111]], "relaxed_in": "r²SCAN", "starting_structure": "a calculated one from the Alexandria database"}, "ground_state": {"method": "r²SCAN", "program": "our DFT code", "energy_above_hull_meV_per_atom": 7, "magnetic_order": "none"}, "notes_on_the_results": {"notes": ["Part of Pa 6d lies far down, among the s bands, which pull its lower mark down to −9.7 eV, and can pull its centre too, which comes out at −3.93 eV, so neither is given as a value.", "The remaining notes are on the crystal's structure and ground state.", "At its size, the gap in r²SCAN is typically 20 to 40% too narrow, by our tests, and can be under half the real one."]}, "run_times": {"this_property": ["Our DFT code, r²SCAN single point with density of states (8 atoms, 9×9×9 k-mesh, 16×16×16 k-mesh for the density of states): 34 s on 16 vCPUs (Intel Xeon)."]}}